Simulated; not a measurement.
{"formula": "Sr2Ti3O8", "space_group": "C2/m", "property": "lattice thermal conductivity", "of": {"temperature_K": 300}, "method": {"name": "harmonic phonons by finite displacements in r²SCAN", "program": "Our DFT code for the forces and phonopy 4.13 for the interpolation, with our own scripts for the force constants and sums", "known_error": "In our tests of r²SCAN, 11 of 136 crystals with a measured structure had an imaginary mode, and in 7 crystals whose lowest mode was at 20i to 73i cm⁻¹, VASP's lay within 9 cm⁻¹ of it."}, "notes": ["Wavevectors q are in the reciprocal axes of the conventional cell.", "The remaining notes are on the crystal's structure and ground state.", "In a wide-gap oxide of Ti, V, Nb, Ta, Mo or W, the gap in r²SCAN is typically 0 to 15% below the measured edge of absorption, by our tests."], "caution": "Some of these results are doubtful; see the notes after them.", "structure": {"cell": {"a": 11.724, "b": 6.137, "c": 5.12, "beta": 110.07}, "sites": [["Sr", "4i", 0.2758, 0, 0.832], ["Ti", "2a", 0, 0, 0], ["Ti", "4h", 0, 0.2652, 0.5], ["O", "4i", 0.0947, 0, 0.3994], ["O", "4i", 0.3988, 0, 0.5316], ["O", "8j", 0.0961, 0.2176, 0.8861]], "relaxed_in": "r²SCAN", "starting_structure": "a calculated one, made by putting other elements into a structure from the Materials Project or the Crystallography Open Database and relaxing it with the learned potential PET-OMat"}, "values": {"conductivity_W_per_m_K": null}, "ground_state": {"method": "r²SCAN", "program": "our DFT code", "energy_above_hull_meV_per_atom": 46, "magnetic_order": "none"}, "notes_on_the_results": {"notes": ["No conductivity was calculated, since the Boltzmann equation needs every phonon to be real.", "There are imaginary modes at 1 of the 6 wavevectors that were calculated. The lowest calculated mode is 30i cm⁻¹ at q = (0, 0, 1/2). It has 74% of its kinetic energy on Ti and 20% on O. So the crystal would distort at 0 K, unless zero-point motion prevents it. Heat can make such a structure stable, which harmonic phonons can't show."]}, "run_times": {"this_property": ["Our DFT code, r²SCAN single point, 27 runs (13 atoms, 128 k-points): 26 to 55 s each on 4 vCPUs (AMD EPYC), summing to 16 min.", "Our DFT code, r²SCAN single point, 79 runs (26 atoms, 64 k-points): 20 to 47 s each on 16 vCPUs (AMD EPYC), summing to 40 min.", "Our DFT code, r²SCAN DFPT permittivity and Born charges with their ground state (13 atoms, 60 k-points, further k-points of its own for the field's response): 12 s on 16 vCPUs (AMD EPYC).", "phonopy, phonon spectrum and thermal properties from given force constants (13 atoms): 7 s on 4 vCPUs (AMD EPYC).", "phonopy, phonon density of states from given force constants (13 atoms): 3 s on 4 vCPUs (AMD EPYC).", "Together these used 12 vCPU-hours."]}}